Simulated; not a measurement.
{"material": "BaSi on β-Ga₂O₃(001)", "family": "contacts to zinc oxide and gallium oxide", "design": {"semiconductor": "beta-Ga2O3", "face": "(001)", "contact": "BaSi"}, "name": "BaSi on β-Ga₂O₃(001)", "semiconductor": "beta-Ga2O3", "semiconductor_face": "(001)", "contact": "BaSi", "contact_structure": "relaxed from COD 2311051", "contact_space_group": "Cmcm", "spin": "none, so any magnetic order is left out", "terminating_element": null, "segregated_element": null, "method": "Periodic cells of alternating semiconductor and contact, each with two interfaces and its own orientation of the contact, which takes the strain. The learned potential PET-MAD chose each cell's endings and arrangement. The DFT code then relaxed all but the semiconductor's middle in r²SCAN (PAW, 480 eV). A barrier joins r²SCAN's Fermi level to the bulk's HSE06 band edges through the electrostatic potential in that middle. It and the interface energy are means of the cell's two interfaces. The interface energy is against the bulk semiconductor and the strained contact, whose strain energy is the learned potential's, at the chemical potentials given, which are in the middle of any range that is left free, and against the pure element for any added atoms. That with no reservoir has each cell at the potentials that favour it least, of those that the two crystals allow. A relaxation has settled once its forces are under 0.12 eV/Å and the next step promises under 0.03 eV, or once they are under 0.35 eV/Å and two steps have gained under 0.03 eV.", "check_against_measurements": {"summary": "This method failed its comparison with measurements on such contacts. Against published electron barriers of 28 contacts on ZnO and β-Ga₂O₃, it was 0.57 eV off (root mean square), and 0.28 eV too low on average. The difference between two contacts was 0.75 eV off, which is worse than the 0.25 eV of predicting none, as it makes barriers vary with the metal far more than measured ones do. Compounds and interface energies are unchecked. That comparison came before the search was made to favour stoichiometric faces, and a rerun of most of its cases was still worse than predicting none. The calculated gaps of ZnO and β-Ga₂O₃ are only 2.50 and 4.19 eV, against a measured 3.35 (as quoted in Allen's thesis, University of Canterbury, 2008) and 4.88 (as quoted by Mock et al., Physical Review B 96, 245205, 2017), so hole barriers are probably too low. So these values are this method's, and aren't known to be a real contact's.", "properties": {}}, "notes": ["every interface is clean and at 0 K; the search lets the outer 3 to 4 Å of each crystal mix, which for a reactive metal can take up most or all of the contact, as that may be only 11 Å thick", "the search is short and can miss the lowest arrangement, and the barriers have no image lowering or band bending", "the k-mesh is shifted to leave out the zone's centre, so states at a band's very edge aren't sampled; a negative barrier means that the Fermi level lies in the band, and its size is rough", "in choosing the cells, any more or less O than a stoichiometric face has was priced at whichever end of the semiconductor's range of chemical potentials favours it least"], "caution": "Some of these results are doubtful; see the notes after them.", "electron_barrier_eV": -0.04, "hole_barrier_eV": 4.23, "hse06_band_gap_eV": 4.19, "interface_energy_J_per_m2": -3.24, "interface_energy_with_no_reservoir_J_per_m2": -0.92, "values_are": "means over the cells", "cells_without_a_result": 0, "barrier_standard_error_eV": 0.27, "barrier_standard_error_is": "from the 0.27 eV by which such a contact's cells usually scatter", "chemical_potentials_against_the_elements_eV": {"Ga": -2.61, "O": -1.74, "Ba": -0.53, "Si": -0.53}, "cells": [{"contact_face": "(001)", "contact_strains_percent": [-2.3, -6.3], "area_angstrom2": 55.9, "formula": "Ba16Ga48O81Si15", "electron_barrier_eV": -0.04, "hole_barrier_eV": 4.23, "interface_energy_J_per_m2": -3.24, "rough_electron_barriers_at_the_semiconductors_upper_and_lower_faces_from_the_field_in_its_middle_eV": [-0.14, 0.05], "k_mesh": [4, 4, 1], "largest_force_eV_per_angstrom": 0.086, "relaxation_settled": true, "thickest_mixed_layer_angstrom": 1.6, "contact_atoms": 31, "contact_atoms_over_3.6_angstrom_from_the_semiconductors": 17, "structure_from_the_learned_potential": {"lattice_angstrom": [[-1.519, 6.128, 0.0], [-9.115, 0.0, 0.0], [2.422, 0.763, 40.789]], "species": ["Si", "Si", "Ba", "Ba", "O", "Ba", "Ba", "Si", "O", "O", "O", "O", "O", "O", "Ga", "Ga", "Ga", "O", "O", "O", "Ga", "Ga", "Ga", "O", "O", "O", "O", "O", "O", "Ga", "Ga", "Ga", "O", "O", "O", "Ga", "Ga", "Ga", "O", "O", "O", "O", "O", "O", "Ga", "Ga", "Ga", "O", "O", "O", "Ga", "Ga", "Ga", "O", "O", "O", "O", "O", "O", "Ga", "Ga", "Ga", "O", "O", "O", "Ga", "Ga", "Ga", "O", "O", "O", "O", "O", "O", "Ga", "Ga", "Ga", "O", "O", "O", "Ga", "Ga", "Ga", "O", "O", "O", "O", "O", "O", "Ga", "Ga", "Ga", "O", "O", "O", "Ga", "Ga", "Ga", "O", "O", "O", "O", "O", "O", "Ga", "Ga", "Ga", "O", "O", "O", "Ga", "Ga", "Ga", "O", "O", "O", "O", "O", "O", "Ga", "Ga", "Ga", "O", "Ga", "O", "Ga", "O", "Ga", "O", "O", "O", "O", "O", "Si", "O", "Ba", "Ba", "O", "Si", "O", "Ba", "Si", "Ba", "Si", "Si", "Si", "Ba", "Ba", "Si", "Si", "Ba", "Ba", "Si", "Si", "Ba", "Ba", "Si", "Si", "Ba", "Ba"], "cartesian_positions_angstrom": [[-3.531, 5.917, -15.117], [-7.063, 2.299, -15.179], [-9.374, 5.099, -14.778], [-3.875, 2.673, -14.514], [-2.699, 5.23, -13.645], [-6.427, 5.524, -12.811], [-8.989, 1.735, -12.545], [-2.905, 4.844, -12.033], [-7.709, 3.761, -11.947], [-4.312, 4.001, -11.917], [-1.66, 3.829, -11.804], [-1.411, -0.011, -11.026], [-7.622, 0.222, -10.781], [-4.55, 0.149, -10.626], [-7.588, 3.433, -10.167], [-4.546, 3.297, -10.135], [-1.518, 3.303, -9.994], [-6.081, 2.39, -9.946], [-3.026, 2.28, -9.948], [-9.113, 2.324, -9.948], [-6.135, 0.455, -9.611], [-9.015, 0.412, -9.503], [-3.128, 0.431, -9.438], [-4.493, 4.674, -8.891], [-7.624, 4.705, -8.835], [-1.526, 4.694, -8.828], [-1.509, 0.621, -8.238], [-7.588, 0.624, -8.111], [-4.558, 0.608, -8.068], [-6.096, 4.866, -7.398], [-3.038, 4.834, -7.412], [-9.105, 4.861, -7.385], [-9.126, 2.928, -7.184], [-3.026, 2.913, -7.186], [-6.072, 2.953, -7.162], [-1.513, 1.918, -6.819], [-7.592, 1.97, -6.802], [-4.561, 1.962, -6.783], [-1.529, 5.218, -6.278], [-7.602, 5.207, -6.262], [-4.547, 5.196, -6.288], [-7.596, 1.491, -5.048], [-4.557, 1.484, -5.035], [-1.52, 1.472, -5.058], [-1.519, 4.751, -4.484], [-7.596, 4.751, -4.484], [-4.557, 4.751, -4.484], [-9.115, 3.757, -4.196], [-6.076, 3.757, -4.196], [-3.038, 3.757, -4.196], [-9.115, 1.848, -3.866], [-6.076, 1.848, -3.866], [-3.038, 1.848, -3.866], [-1.519, 6.085, -3.178], [-7.596, 6.085, -3.178], [-4.557, 6.085, -3.178], [-7.596, 2.013, -2.462], [-4.557, 2.013, -2.462], [-1.519, 2.013, -2.462], [-7.596, 0.123, -1.775], [-4.557, 0.123, -1.775], [-1.519, 0.123, -1.775], [-9.115, 4.341, -1.445], [-6.076, 4.341, -1.445], [-3.038, 4.341, -1.445], [-7.596, 3.348, -1.156], [-4.557, 3.348, -1.156], [-1.519, 3.348, -1.156], [-9.115, 0.476, -0.616], [-6.076, 0.476, -0.616], [-3.038, 0.476, -0.616], [-7.596, 2.88, 0.616], [-4.557, 2.88, 0.616], [-1.519, 2.88, 0.616], [-9.115, 0.008, 1.156], [-6.076, 0.008, 1.156], [-3.038, 0.008, 1.156], [-9.115, 5.143, 1.445], [-6.076, 5.143, 1.445], [-3.038, 5.143, 1.445], [-9.115, 3.233, 1.775], [-6.076, 3.233, 1.775], [-3.038, 3.233, 1.775], [-9.115, 1.343, 2.462], [-6.076, 1.343, 2.462], [-3.038, 1.343, 2.462], [-7.596, 3.399, 3.178], [-4.557, 3.399, 3.178], [-1.519, 3.399, 3.178], [-7.596, 1.509, 3.866], [-4.557, 1.509, 3.866], [-1.519, 1.509, 3.866], [-9.115, 5.727, 4.196], [-6.076, 5.727, 4.196], [-3.038, 5.727, 4.196], [-7.596, 4.734, 4.484], [-4.557, 4.734, 4.484], [-1.519, 4.734, 4.484], [-9.116, 1.86, 5.058], [-6.075, 1.882, 5.069], [-3.037, 1.885, 5.048], [-7.589, 4.263, 6.276], [-4.556, 4.286, 6.296], [-1.527, 4.31, 6.286], [-3.04, 1.411, 6.786], [-9.109, 1.383, 6.805], [-6.077, 1.433, 6.823], [-4.56, 0.446, 7.207], [-7.578, 0.427, 7.221], [-1.532, 0.448, 7.237], [-6.082, 4.646, 7.392], [-9.118, 4.618, 7.388], [-3.03, 4.665, 7.412], [-9.136, 2.734, 8.103], [-3.025, 2.738, 8.13], [-6.072, 2.737, 8.24], [-7.577, 4.792, 8.801], [-4.561, 4.837, 8.86], [-1.557, 4.822, 8.877], [-4.474, 2.981, 9.486], [-7.663, 2.914, 9.52], [-1.537, 2.933, 9.532], [-4.627, 1.05, 9.97], [-7.664, 6.144, 9.989], [-7.634, 1.02, 10.047], [-3.028, 0.061, 10.101], [-1.454, 0.968, 10.237], [-1.485, 5.987, 10.304], [-9.121, 3.346, 10.602], [-3.05, 3.11, 10.769], [-6.136, 3.475, 10.866], [-4.925, 5.642, 11.854], [-7.594, 5.493, 11.934], [-6.161, 4.579, 12.09], [-10.372, 5.491, 12.113], [-4.734, 1.81, 12.551], [-0.793, 2.555, 12.677], [-7.423, 1.403, 13.037], [-9.074, 5.927, 13.061], [-5.903, 3.987, 13.541], [-3.55, 5.089, 14.642], [-9.181, 4.913, 15.215], [-6.954, 2.369, 15.329], [-3.552, 1.779, 15.589], [-4.467, 2.944, 17.418], [-9.887, 6.132, 17.298], [-6.587, 5.748, 17.341], [-1.188, 2.771, 17.378], [-3.745, 2.06, 19.555], [-9.102, 5.121, 19.484], [-3.306, 5.426, 19.32], [-7.074, 2.316, 19.438], [-4.608, 3.136, 21.514], [-9.974, 6.222, 21.569], [-6.652, 5.928, 21.624], [-1.31, 2.884, 21.686], [-3.842, 2.119, 23.643], [-9.255, 5.369, 23.794], [-3.456, 5.506, 23.665], [-7.178, 2.571, 23.59]]}, "structure_relaxed_in_r2scan": {"lattice_angstrom": [[-1.519, 6.128, 0.0], [-9.115, 0.0, 0.0], [2.567, 0.577, 40.992]], "species": ["Si", "Si", "Ba", "Ba", "O", "Ba", "Ba", "Si", "O", "O", "O", "O", "O", "O", "Ga", "Ga", "Ga", "O", "O", "O", "Ga", "Ga", "Ga", "O", "O", "O", "O", "O", "O", "Ga", "Ga", "Ga", "O", "O", "O", "Ga", "Ga", "Ga", "O", "O", "O", "O", "O", "O", "Ga", "Ga", "Ga", "O", "O", "O", "Ga", "Ga", "Ga", "O", "O", "O", "O", "O", "O", "Ga", "Ga", "Ga", "O", "O", "O", "Ga", "Ga", "Ga", "O", "O", "O", "O", "O", "O", "Ga", "Ga", "Ga", "O", "O", "O", "Ga", "Ga", "Ga", "O", "O", "O", "O", "O", "O", "Ga", "Ga", "Ga", "O", "O", "O", "Ga", "Ga", "Ga", "O", "O", "O", "O", "O", "O", "Ga", "Ga", "Ga", "O", "O", "O", "Ga", "Ga", "Ga", "O", "O", "O", "O", "O", "O", "Ga", "Ga", "Ga", "O", "Ga", "O", "Ga", "O", "Ga", "O", "O", "O", "O", "O", "Si", "O", "Ba", "Ba", "O", "Si", "O", "Ba", "Si", "Ba", "Si", "Si", "Si", "Ba", "Ba", "Si", "Si", "Ba", "Ba", "Si", "Si", "Ba", "Ba", "Si", "Si", "Ba", "Ba"], "cartesian_positions_angstrom": [[-3.685, 6.048, -15.124], [-7.181, 2.414, -15.185], [-9.508, 5.282, -14.987], [-4.028, 2.768, -14.557], [-2.773, 5.387, -13.569], [-6.534, 5.499, -12.896], [-9.022, 1.803, -12.618], [-2.939, 4.904, -12.011], [-7.697, 3.736, -11.867], [-4.333, 4.044, -11.865], [-1.684, 3.9, -11.768], [-1.447, -0.003, -10.904], [-7.622, 0.232, -10.747], [-4.542, 0.154, -10.657], [-7.586, 3.39, -10.124], [-4.547, 3.302, -10.136], [-1.519, 3.327, -10.009], [-6.064, 2.38, -9.86], [-3.022, 2.299, -9.899], [-9.134, 2.326, -9.895], [-6.109, 0.441, -9.643], [-9.021, 0.418, -9.512], [-3.097, 0.418, -9.508], [-4.508, 4.669, -8.853], [-7.61, 4.695, -8.802], [-1.515, 4.694, -8.792], [-1.507, 0.614, -8.196], [-7.593, 0.624, -8.083], [-4.532, 0.606, -8.068], [-6.082, 4.876, -7.417], [-3.035, 4.852, -7.417], [-9.097, 4.879, -7.392], [-9.118, 2.947, -7.116], [-3.022, 2.933, -7.122], [-6.066, 2.964, -7.094], [-1.51, 1.926, -6.826], [-7.586, 1.97, -6.801], [-4.553, 1.954, -6.8], [-1.524, 5.223, -6.256], [-7.591, 5.216, -6.245], [-4.542, 5.206, -6.265], [-7.595, 1.504, -5.026], [-4.556, 1.5, -5.023], [-1.518, 1.492, -5.041], [-1.519, 4.751, -4.484], [-7.596, 4.751, -4.484], [-4.557, 4.751, -4.484], [-9.115, 3.757, -4.196], [-6.076, 3.757, -4.196], [-3.038, 3.757, -4.196], [-9.115, 1.848, -3.866], [-6.076, 1.848, -3.866], [-3.038, 1.848, -3.866], [-1.519, 6.085, -3.178], [-7.596, 6.085, -3.178], [-4.557, 6.085, -3.178], [-7.596, 2.013, -2.462], [-4.557, 2.013, -2.462], [-1.519, 2.013, -2.462], [-7.596, 0.123, -1.775], [-4.557, 0.123, -1.775], [-1.519, 0.123, -1.775], [-9.115, 4.341, -1.445], [-6.076, 4.341, -1.445], [-3.038, 4.341, -1.445], [-7.596, 3.348, -1.156], [-4.557, 3.348, -1.156], [-1.519, 3.348, -1.156], [-9.115, 0.476, -0.616], [-6.076, 0.476, -0.616], [-3.038, 0.476, -0.616], [-7.596, 2.88, 0.616], [-4.557, 2.88, 0.616], [-1.519, 2.88, 0.616], [-9.115, 0.008, 1.156], [-6.076, 0.008, 1.156], [-3.038, 0.008, 1.156], [-9.115, 5.143, 1.445], [-6.076, 5.143, 1.445], [-3.038, 5.143, 1.445], [-9.115, 3.233, 1.775], [-6.076, 3.233, 1.775], [-3.038, 3.233, 1.775], [-9.115, 1.343, 2.462], [-6.076, 1.343, 2.462], [-3.038, 1.343, 2.462], [-7.596, 3.399, 3.178], [-4.557, 3.399, 3.178], [-1.519, 3.399, 3.178], [-7.596, 1.509, 3.866], [-4.557, 1.509, 3.866], [-1.519, 1.509, 3.866], [-9.115, 5.727, 4.196], [-6.076, 5.727, 4.196], [-3.038, 5.727, 4.196], [-7.596, 4.734, 4.484], [-4.557, 4.734, 4.484], [-1.519, 4.734, 4.484], [-9.114, 1.842, 5.028], [-6.072, 1.856, 5.04], [-3.034, 1.864, 5.022], [-7.575, 4.242, 6.242], [-4.538, 4.26, 6.263], [-1.51, 4.292, 6.263], [-3.028, 1.402, 6.788], [-9.095, 1.367, 6.798], [-6.059, 1.408, 6.82], [-4.54, 0.405, 7.114], [-7.566, 0.396, 7.134], [-1.517, 0.415, 7.143], [-6.059, 4.599, 7.395], [-9.097, 4.593, 7.405], [-3.01, 4.636, 7.428], [-9.102, 2.714, 8.065], [-2.995, 2.732, 8.097], [-6.049, 2.715, 8.179], [-7.545, 4.763, 8.748], [-4.52, 4.808, 8.817], [-1.503, 4.818, 8.852], [-4.426, 2.952, 9.534], [-7.608, 2.875, 9.528], [-1.482, 2.908, 9.532], [-4.549, 1.032, 9.887], [-7.577, 6.093, 9.99], [-7.555, 0.979, 9.982], [-2.971, 0.053, 10.071], [-1.405, 0.96, 10.084], [-1.434, 6.019, 10.295], [-9.073, 3.286, 10.581], [-2.973, 3.103, 10.742], [-5.994, 3.346, 10.774], [-4.776, 5.548, 11.784], [-7.395, 5.397, 11.707], [-6.046, 4.508, 11.966], [-10.478, 5.53, 12.115], [-4.911, 1.593, 12.663], [-0.988, 2.828, 12.738], [-7.688, 1.537, 13.083], [-9.568, 6.128, 13.366], [-5.879, 3.916, 13.433], [-3.724, 5.098, 14.73], [-9.456, 5.108, 15.353], [-7.078, 2.589, 15.389], [-3.692, 1.822, 15.613], [-4.592, 3.023, 17.506], [-10.007, 6.244, 17.519], [-6.713, 5.868, 17.448], [-1.335, 2.803, 17.45], [-3.809, 2.073, 19.636], [-9.152, 5.142, 19.618], [-3.35, 5.42, 19.474], [-7.122, 2.374, 19.572], [-4.644, 3.126, 21.679], [-10.017, 6.236, 21.695], [-6.69, 5.915, 21.702], [-1.336, 2.855, 21.792], [-3.845, 2.039, 23.765], [-9.266, 5.337, 23.907], [-3.416, 5.438, 23.832], [-7.174, 2.538, 23.768]]}}], "notes_on_the_results": {"notes": ["in cell 1 one or more of the contact's atoms have at least four O neighbours, as in their oxide, which the mixed layer's thickness can miss; the barrier is that of this reacted interface", "in cell 1 the two interfaces together hold much more O than the semiconductor's formula gives, as the search could add and remove atoms; a real contact with less O to draw on could have another barrier", "at electron barriers under 0.31 eV the Fermi level is inside r²SCAN's own conduction band, whose electrons may hold the barrier up", "in its cell the two crystals have mixed, so the interface isn't abrupt: the barrier there is that of the mixed layer found, and not of the contact's own crystal and face, and the interface energy includes the heat of that reaction, as far as this thin cell and short search let it go", "the search could add or remove atoms at the chemical potentials given, as if from a reservoir, and the interface energy includes what that gained; had the two crystals been their only source, with pure elements left over, the same cells would give −0.92 J/m², or less if those elements reacted in turn", "the valence edge is the highest level on the k-mesh, without spin–orbit coupling, so the gap and the hole barrier may be a little over this method's converged values"]}, "run_times": ["structure search with the learned potential PET-MAD (160 atoms): 915 s on 16 vCPUs (AMD EPYC).", "r²SCAN relaxation (160 atoms): 319 s on 16 vCPUs (Intel Xeon).", "r²SCAN single point (160 atoms): 743 s on 16 vCPUs (Intel Xeon)."]}